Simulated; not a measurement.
{"formula": "La3Ga4AmO12", "space_group": "Pm", "property": "effective masses", "method": {"name": "r²SCAN without spin–orbit coupling or phonons, as the bare bands' conductivity masses, averaged over each edge's carriers at 300 K", "program": "The DFT code and BoltzTraP2 26.3.1"}, "notes": ["A carrier's mass is the harmonic mean over directions.", "The distance to the next band is the least at one k-point, among the states within 0.1 eV of the edge.", "A density-of-states mass is that of one band with both spins which would hold as many carriers.", "The moments are held in their order, which a real crystal may have lost at 300 K. Another order, even of nearly the same energy, can halve or double a heavy mass.", "Values are capped at 50 mₑ. A heavier mass is only rough, and the interpolation's noise can make it far too light.", "The calculated cell is nearly 2 copies of a smaller one. That folds the bands, so the next band can be the same one, brought from another wavevector.", "In reality an actinide's 5f bands are much changed by spin–orbit coupling and by correlation, which are left out, so the figures for any edge that is made of them are only a rough guide.", "The remaining notes are on the crystal's structure and ground state.", "Nearly all the compounds of Am from which the hull is built are copies of like elements' compounds, so a missing competing phase is likelier than usual.", "A partly filled 5f shell has several states in r²SCAN, and a calculation can end in one that is up to 0.1 eV per atom above the lowest, with another gap and another ranking of the magnetic orders. In our tests against measurement, r²SCAN bound trivalent americium too weakly, by about 0.8 eV for each Am atom, and tetravalent by 0.4. So it can make americium divalent where it really isn't.", "The ground state's moments on americium are the spins alone, without the orbital moments that spin–orbit coupling brings. In trivalent americium, the usual kind, the orbital moment cancels the spin, so americium may really have no moment.", "r²SCAN puts the filled 5f levels of americium too high and the empty ones too low, so the real gap may be much wider than r²SCAN's, as it was by 1.5 to 2 eV in our tests of three dioxides.", "With spin–orbit coupling a gap in r²SCAN is usually too narrow, so it needn't be nearer the real one than the gap without.", "r²SCAN can choose the wrong magnetic order, or give one to a crystal that really has none."], "caution": "Some of these results are doubtful; see the notes after them.", "values": {"electron_mass_mₑ": 10, "electron_masses_by_direction_mₑ": {"at 17° from the normal to the ab plane": 5.8, "at 17° from a": 8.4, "along b": "over 50"}, "electron_density_of_states_mass_mₑ": 5.4, "effective_density_of_conduction_states_at_300_K_per_cm3": 3.2e+20, "distance_to_the_next_conduction_band_of_its_spin_eV": 2.9, "distance_to_the_conduction_bottom_of_the_other_spin_eV": 2.12, "hole_mass_mₑ": 47, "hole_masses_by_direction_mₑ": {"at 20° from [10−1]": 35, "along b": 45, "at 20° from [101]": "over 50"}, "hole_density_of_states_mass_mₑ": 10, "effective_density_of_valence_states_at_300_K_per_cm3": 8.4e+20, "distance_to_the_next_valence_band_of_its_spin_eV": 0.03, "distance_to_the_valence_top_of_the_other_spin_eV": 1.67}, "structure": {"cell": {"a": 5.498, "b": 7.79, "c": 5.488, "beta": 90.41}, "sites": [["La", "1a", 0, 0, 0], ["La", "1a", 0.4976, 0, 0.4887], ["La", "1b", 0.553, 0.5, 0.4991], ["Ga", "2c", 0.0258, 0.2515, 0.4942], ["Ga", "2c", 0.528, 0.2514, 0.9946], ["Am", "1b", 0.06, 0.5, 0.9896], ["O", "1a", 0.0372, 0, 0.5599], ["O", "1a", 0.5363, 0, 0.9276], ["O", "1b", 0.013, 0.5, 0.4176], ["O", "1b", 0.5136, 0.5, 0.0598], ["O", "2c", 0.2416, 0.2187, 0.2102], ["O", "2c", 0.3094, 0.2868, 0.7123], ["O", "2c", 0.741, 0.2129, 0.2796], ["O", "2c", 0.8153, 0.2889, 0.7819]], "relaxed_in": "r²SCAN", "starting_structure": "a guess, made by putting other elements into another crystal's structure, with its cell estimated from like compounds, by learned potentials and a fit to DFT's volumes"}, "ground_state": {"method": "r²SCAN", "program": "dft", "energy_above_hull_meV_per_atom": 13, "magnetic_order": "ferromagnetic", "kind_of_order_is_decided_in_this_method": false}, "notes_on_the_results": {"notes": ["Electrons: 5.76 mₑ at 17° from the normal to the ab plane, 8.42 at 17° from a and 210 along b, with a harmonic mean of 10.1. Their density-of-states mass, that of one band with both spins which would hold as many carriers as all their valleys do, is 5.44 mₑ. At the edge's own wavevector, the next band of its spin lies 3.15 eV higher. Among the states within 0.1 eV of the edge, that vertical distance falls to about 2.90 eV. The other spin's edge lies about 2.12 eV higher.", "Holes: 35.4 mₑ at 20° from [10−1], 45.1 along b and 73 at 20° from [101], with a harmonic mean of 46.7. Their density-of-states mass, that of one band with both spins which would hold as many carriers as all their valleys do, is 10.4 mₑ. At the edge's own wavevector, the next band of its spin lies 0.08 eV lower. Among the states within 0.1 eV of the edge, that vertical distance falls to about 0.03 eV. The other spin's edge lies about 1.67 eV lower.", "The gap of these bands, 0.66 eV, is well under HSE06's, 3.32, so their edges may be other states than the real ones, or have other shapes.", "The remaining notes are on the crystal's structure and ground state.", "The magnetic order is undecided, since the lowest states are too close to rank with confidence."], "on_the_method": {"known_error": "We have no test on magnets or on bands as narrow as its electrons' and holes', whose masses depend strongly on the functional, and whose real carriers often hop as small polarons."}}, "run_times": {"this_property": ["r²SCAN single point with band energies, 4 runs (20 atoms, 200 k-points, spin-polarised): from 3.1 min (bands at 76 k-points) to 6.0 min (bands at 320 k-points) on 16 vCPUs, summing to 16 min.", "BoltzTraP2, band interpolation and Boltzmann transport (20 atoms, 4 bands, 291 irreducible k-points): 3 s on 4 vCPUs (AMD EPYC).", "Together these used 4.4 vCPU-hours."]}}